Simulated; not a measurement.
{"material": "amorphous La₀.₉Al₀.₁O₁.₅ on GaN", "family": "amorphous insulators on GaN and silicon carbide", "design": {"channel": "GaN", "host": "La", "guest": "Al", "share": 0.1, "nitrogen": 0}, "what": "band alignment of amorphous La₀.₉Al₀.₁O₁.₅ on GaN(0001)", "method": "The line-up is the mean of 10 stacks in r²SCAN, and the insulator's edges are the median of 6 vibrating cells in dielectric-dependent PBE0. All were quenched with the learned potential PET-MAD. The channel's edges are HSE06's, with spin–orbit coupling. The code is our DFT code, but for the channel's lattice and spin–orbit shift and the permittivity, which are VASP's. The interfaces are abrupt, with no interlayer. A stack has a gap if r²SCAN gives it over 0.3 eV at its one k-point. The others are averaged in, and the barriers are unsound if they are the majority. The optical permittivity is from r²SCAN in VASP.", "check_against_measurements": {"summary": "Barriers for holes were compared with 18 photoemission values from three groups, mostly of simple oxides on GaN. A change of insulator within one group's values was 0.63 eV off, against 1.03 eV for predicting no change, but among the metal oxides alone it was hardly better than predicting no change. Barriers for electrons failed the same check (1.6 eV off, no better than no change), and oxynitrides, the interface's own dipole and the other properties are unchecked.", "properties": {"barrier for holes": {"bar": "missed, with an error in a change of 0.63 eV, where 0.5 was allowed and predicting no change gives 1.03", "least_change_taken_as_resolved": "0.65 eV"}}, "failed": {"barrier for electrons": "an error in a change of 1.63 eV, against a bar of 0.50 and 1.60 for predicting no change"}}, "known_limit": "Against 12 measured cases on GaN and SiC, ten of this method's conduction edges were within about 0.8 eV, as often high as low. MgO's was about 3 eV too low, and that of an oxide of Al and Ti 1.5 eV too high. So a change in the barrier for electrons between insulators was no better than predicting none.", "caveats": ["By our own rule, a cell is partly crystallised if its cations' strongest Bragg peak is over half a perfect crystal's. Glassy ones have 0.15 to 0.4 of it, and some lie between.", "The hybrid's gaps of these glasses can miss those of real films by about 2 eV either way. Silica's is 9.9 eV against a measured 8.9 (Afanas'ev and Stesmans, 2000), and MgO's barriers on GaN are 2.3 eV for holes and 0.1 for electrons, against a measured 1.2 and 2.8 (Supardan and colleagues, 2019)."], "against_photoemission": "This very pair wasn't compared. In the check's La₂O₃ on GaN, the barrier for holes is 0.97 eV below one group's measured value. This design may miss by another amount.", "percent_of_stacks_with_a_gap": 100.0, "channel_gap_ev": 3.154, "values": {"electron_barrier_ev": 1.804, "hole_barrier_ev": 0.322, "insulator_gap_ev": 5.279, "density_g_cm3": 5.835, "optical_permittivity": 4.055}, "standard_errors_of_sampling": {"electron_barrier_ev": 0.137, "hole_barrier_ev": 0.123, "insulator_gap_ev": 0.087, "density_g_cm3": 0.054, "optical_permittivity": 0.044}, "partly_crystallised_but_counted_with_the_rest": {"stacks": "1 of 10", "cells_of_the_glass": "2 of 6"}, "definitions": "The barrier for holes is the channel's valence edge less the insulator's, and that for electrons is the insulator's conduction edge less the channel's. By our own rule, the glass's valence edge passes over one filled level for every 20 anions, which in oxides usually puts it 0.2 to 0.7 eV under the highest, and with nitrogen can put it further. Its conduction edge passes over up to as many empty levels that are spread over fewer than ten atoms.", "run_times": ["r²SCAN and HSE06 on the channel's crystal in our DFT code (4 atoms): 11 s on 16 vCPUs (Intel Xeon).", "melt, quench and vibrations of the glass with PET-MAD, 6 runs (95 atoms): 807 to 944 s each on 4 vCPUs (Intel Xeon).", "r²SCAN relaxation of the glass in our DFT code, 6 runs (95 atoms): 131 to 1,472 s each on 16 vCPUs (AMD EPYC, Intel Xeon).", "levels of the glass in our DFT code, once with HSE06 and twice with dielectric-dependent PBE0, 6 runs (95 atoms): 270 to 1,296 s each on 16 vCPUs (AMD EPYC, Intel Xeon).", "melt and quench of the insulator on the channel with PET-MAD, 10 runs (277 atoms): 631 to 1,499 s each on 16 vCPUs (AMD EPYC, Intel Xeon).", "r²SCAN relaxation of the stack in our DFT code, 10 runs (367 atoms): 389 to 1,281 s each on 16 vCPUs (AMD EPYC, Intel Xeon)."]}